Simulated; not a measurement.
{"formula": "Sr2CuO2Br2", "space_group": "I4/mmm", "property": "an insulator's onset of absorption, refractive index and limiting solar efficiency", "method": {"name": "an absorption spectrum, starting from the crystal as relaxed in r²SCAN+rVV10", "program": "dft", "settings": {"gap": "own", "wavelength": 589, "thickness": 500}, "run_in": "r²SCAN+rVV10", "by_quantity": ["optical gap: r²SCAN+rVV10 with independent particles and r²SCAN+rVV10's gap, where absorption reaches 1 per μm; by direct transitions alone, 0.62 eV above the indirect gap", "birefringence: r²SCAN+rVV10 with independent particles and r²SCAN+rVV10's gap, at long wavelengths; in size", "electronic permittivity: r²SCAN+rVV10 with independent particles and r²SCAN+rVV10's gap; a mean over directions", "refractive index: r²SCAN+rVV10 with independent particles and r²SCAN+rVV10's gap, at long wavelengths; a mean over directions"], "in_general": "Direct transitions are summed as independent particles, usually on r²SCAN's bands, and all are moved by one shift to the chosen gap. Excitons, local fields, phonons and spin–orbit coupling are left out. Abbe numbers are typically a quarter too high, and absorption near the edge is often only half the measured. The DFT code gives the shifted dielectric function and the gap's transitions, from few k-points, since it interpolates by k·p theory. Our own scripts work out the absorption, indices, Kane energy and a film's limiting efficiency under NREL's ASTM G173 spectrum."}, "notes": ["In a magnet one shift for all transitions is crude, and those within an ion's own shell, which colour many such crystals, are missing. Local fields would lower the index and the absorption most for light polarised perpendicular to its layers."], "structure": {"cell": {"a": 3.97, "c": 17.254}, "sites": [["Sr", "4e", 0, 0, 0.4034], ["Cu", "2a", 0, 0, 0], ["O", "4c", 0, 0.5, 0], ["Br", "4e", 0, 0, 0.1776]], "relaxed_in": "r²SCAN+rVV10", "starting_structure": "a calculated one from the Materials Project"}, "values": {"photon_energy_at_which_absorption_reaches_1_per_μm_in_eV": "1.19 (by direct transitions alone, 0.62 eV above the indirect gap)", "height_of_the_onset_of_absorption_above_the_band_gap_in_eV": 0.62, "Kane_energy_of_the_transition_across_the_least_direct_gap_in_eV": 0.0, "spread_of_the_onset_of_absorption_between_polarisations_in_eV": 1.2, "absorption_coefficient_at_589_nm_in_per_μm": 12.73, "limiting_solar_efficiency_of_a_film_500_nm_thick_in_%": 11.0, "refractive_index_at_589_nm": 2.08, "refractive_index_at_589_nm_if_that_lies_below_the_direct_gap": null, "long-wave_refractive_index_by_independent_particles": 2.36, "electronic_permittivity_by_independent_particles": 5.55, "birefringence_at_589_nm": 0.049, "birefringence_at_589_nm_if_that_lies_below_the_direct_gap": null, "long-wave_birefringence_by_independent_particles": 0.5, "Abbe_number": null}, "notes_on_the_results": {"notes": ["Optical spectrum by independent particles, in the DFT code with r²SCAN+rVV10, without excitons, local fields, phonons or spin–orbit coupling. The least direct gap is the same as in r²SCAN+rVV10, 1.15 eV. The band gap in r²SCAN+rVV10 is 0.57 eV, and without phonons nothing is absorbed between the two.", "The transition across r²SCAN+rVV10's least direct gap is forbidden or nearly so: its Kane energy 2|p|²/m is under 0.01 eV. The first one at that point whose mean Kane energy is 1 eV or more lies 2.95 eV higher.", "Averaged over polarisations, absorption reaches 1 per μm (10⁴ cm⁻¹) at 1.19 eV, which is 0.62 eV above the band gap of 0.57 eV, and 10 per μm at 1.29 eV. At 589 nm (2.10 eV) it is 13 per μm.", "Some polarisation reaches 1 per μm at 1.18 eV, and at 2.38 eV all of them do, a spread of 1.20 eV. By axis, it is first reached at 1.18 eV across c and 2.38 eV along c.", "Up to 8 eV, the mean ε₂ has peaks of 7.2 at 1.4 eV, 2.0 at 2.2 eV, 0.95 at 3.0 eV and 0.69 at 4.2 eV.", "With the ions held, the mean permittivity is 5.55 in the static limit, for a long-wave index of 2.36 and a birefringence of 0.500. At 589 nm the mean refractive index is 2.08 (2.13 across c and 2.08 along c), with a birefringence of 0.049. That photon's energy lies above the direct gap, so the index there is the real part of a complex one, and can change fast with the wavelength. The mean index doesn't rise from 656 nm to 486, where it is 1.89 and 1.77, so it has no Abbe number.", "Sunlight (AM1.5G) offers 63.7 mA/cm² above the band gap of 0.57 eV, of which a film 500 nm thick on a mirror, with no reflection at its front, absorbs 40.6. With only the radiative loss of a perfect absorber with that gap, the film's efficiency would be 11.0%."]}, "run_times": {"this_calculation": ["r²SCAN+rVV10 single point with independent-particle optics, 2 runs (14 atoms, 189 k-points, spin-polarised): 23 s (1 k-point for the optics, 40 empty bands) and 5.2 min (73 empty bands) on 16 vCPUs (Intel Xeon)."]}}